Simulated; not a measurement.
{"formula": "Cu2HgGeTe3S", "space_group": "Cm", "property": "electric field gradients and quadrupole couplings", "method": {"name": "r²SCAN+rVV10", "program": "dft", "known_error": "These runs use's own PAW data, which differ from the ground state's."}, "notes": ["The gradients are for atoms at rest. Vzz is the tensor's principal value of largest size. A coupling is the size of eQVzz/h, for the isotope's tabulated quadrupole moment Q (Stone, IAEA, INDC(NDS)-0833, 2021). A site's number counts its element's sites in the structure's order.", "Spin–orbit coupling is left out, which can move the gradients at and beside Hg and Te. In our tests it moved some heavy elements' by next to nothing, and Bi's in Bi₂Se₃ by over half.", "We haven't compared a gradient at Hg with measurement, so the known error doesn't cover it.", "The remaining notes are on the crystal's structure and ground state.", "r²SCAN+rVV10 puts Cu's and Ag's filled d levels too high, so such a compound's gap is typically 0.6 to 1.1 eV too narrow, and can close."], "caution": "Some of these results are doubtful; see the notes after them.", "structure": {"cell": {"a": 8.453, "b": 8.495, "c": 7.092, "beta": 125.67}, "sites": [["Cu", "4b", 0, 0.2237, 0], ["Hg", "2a", 0.4859, 0, 0.4676], ["Ge", "2a", 0.0084, 0, 0.462], ["Te", "2a", 0.6251, 0, 0.1884], ["Te", "4b", 0.1319, 0.2347, 0.7537], ["S", "2a", 0.0987, 0, 0.2137]], "relaxed_in": "r²SCAN+rVV10", "starting_structure": "a calculated one from the Open Quantum Materials Database"}, "values": {"sites": {"Cu": {"Vzz_1e21_V_per_m2": -2.12, "asymmetry": 0.31, "isotope": "63Cu", "quadrupole_coupling_size_MHz": 11.3, "highest_NQR_line_MHz": 5.72}, "Hg": {"Vzz_1e21_V_per_m2": 8.6, "asymmetry": 0.82, "Vzz_axis": "at 22° to its shortest bond (to S)", "isotope": "201Hg", "quadrupole_coupling_size_MHz": 80.5, "highest_NQR_line_MHz": 44.6}, "Ge": {"Vzz_1e21_V_per_m2": 1.19, "asymmetry": 0.19, "isotope": "73Ge", "quadrupole_coupling_size_MHz": 5.62, "highest_NQR_line_MHz": 0.935}, "Te1": {"Vzz_1e21_V_per_m2": 40.6, "asymmetry": 0.44}, "Te2": {"Vzz_1e21_V_per_m2": 40.3, "asymmetry": 0.79}, "S": {"Vzz_1e21_V_per_m2": 10.8, "asymmetry": 0.23, "isotope": "33S", "quadrupole_coupling_size_MHz": 18.2, "highest_NQR_line_MHz": 9.16}}}, "ground_state": {"method": "r²SCAN+rVV10", "program": "dft", "energy_above_hull_meV_per_atom": 36, "magnetic_order": "none"}, "notes_on_the_results": {"notes": ["At Cu, Ge, Te1, Te2 and S, a coarser mesh of k-points may change the gradient by up to a quarter, or by 0.04 × 10²¹ V/m² where it is small.", "Where the asymmetry is near 1, Vzz's sign and axis say little."]}, "run_times": {"this_property": ["r²SCAN+rVV10 single point with electric field gradients (8 atoms, 2,025 k-points): 1.7 min on 16 vCPUs (Intel Xeon).", "r²SCAN+rVV10 single point with electric field gradients on a coarser k-mesh as a check (8 atoms, 960 k-points): 4.4 min on 4 vCPUs (Intel Xeon).", "Together these used 45 vCPU-minutes."]}}